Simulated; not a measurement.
{"formula": "ZrRhSn", "space_group": "P-62m", "property": "surface energy and work function", "of": {"face": "(1 1 -2 1)", "terminations": ["2 Rh, with 2 Zr at 0.27 Å beneath it as cut", "Rh, with Sn at 0.09 Å beneath it as cut"]}, "method": {"name": "r²SCAN on a slab", "program": "dft", "known_error": "In our r²SCAN tests, work functions were 0.2 eV too low on average and up to 0.7 (37 faces of 16 crystals), and five elements' mean surface energies within 21% of measurement; compounds' are untested."}, "notes": ["The surface stress is rough: in our test on one face of a metal, it went from 0.8 to 1.9 N/m with the mesh and the thickness.", "The cut breaks 13.6 Zr–Sn (3.07 to 3.16 Å), 10.6 Zr–Rh (2.90 to 2.92 Å), 7.6 Rh–Sn (2.68 to 2.72 Å) and 4.5 Zr–Zr (3.67 Å) bonds per nm², for the two new faces together.", "The slab's two sides differ, so its energy and stress are their means, and any pair of numbers is in the order of the terminations.", "The slab is bare and stoichiometric. A learned potential (PET-OMat) chose its cut and starting positions, from which r²SCAN relaxed it, with its middle held. A reconstruction may have been missed, and no other thickness was tried.", "The values leave out spin–orbit coupling.", "The remaining notes are on the crystal's structure and ground state.", "A real form can lie above another if it is made at high pressure or temperature. DFT can also misrank two forms, as r²SCAN puts rutile above anatase, and hcp Co above bcc."], "values": {"mean_surface_energy_J_per_m2": 1.34, "work_function_eV": [4.11, 4.5], "mean_tensile_surface_stress_averaged_over_directions_N_per_m": 1.8, "outer_atoms_move_out_from_slab_middle_A": [{"Rh": -0.29}, {"Rh": -0.32}]}, "structure": {"cell": {"a": 7.336, "c": 3.672}, "sites": [["Zr", "3f", 0.3976, 0, 0], ["Rh", "1a", 0, 0, 0], ["Rh", "2d", "1/3", "2/3", 0.5], ["Sn", "3g", 0.733, 0, 0.5]], "relaxed_in": "r²SCAN", "starting_structure": "a calculated one from the Materials Project", "slab": {"atoms": 45, "thickness_A": 13.0, "surface_cell": {"a": 8.2, "b": 8.2, "gamma": 101.5}}}, "ground_state": {"method": "r²SCAN", "program": "dft", "energy_above_hull_meV_per_atom": 13, "magnetic_order": "none"}, "notes_on_the_results": {"notes": ["Another cut of this face gives 1.44 J/m², as the mean of its two sides.", "The remaining notes are on the crystal's structure and ground state.", "The crystal lies 13 meV per atom above another structure of this formula, one from the Materials Project in space group P-62c."]}, "run_times": {"this_property": ["The learned potential PET-OMat, first guess at the structure, which DFT may not use (9 atoms): 9 s on 4 vCPUs (Intel Xeon).", "The learned potential PET-OMat, screening and relaxations of candidate slabs, 3 runs (at most 112 atoms): from 36 s (1 face) to 2.9 min (10 faces) on 16 vCPUs, summing to 4.5 min.", "r²SCAN relaxation in a fixed cell, 4 runs (cell with vacuum): from 27 s (27 atoms, 25 k-points, 5 steps) to 8.2 min (90 atoms, 15 k-points, 7 steps) on 16 vCPUs (Intel Xeon), summing to 11 min.", "r²SCAN single point, 5 runs: from 26 s (18 atoms, 120 k-points, cell with vacuum) to 6.5 min (90 atoms, 28 k-points, cell with vacuum) on 16 vCPUs (Intel Xeon), summing to 13 min.", "r²SCAN single point, 3 runs (9 atoms): from 41 s (1,152 k-points) to 2.4 min (1,320 k-points) on 4 vCPUs (Intel Xeon), summing to 5.4 min.", "Together these used 8.2 vCPU-hours.", "These runs were for 4 cuts of its faces together."]}}